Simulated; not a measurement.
{"formula": "BaCdSbCl", "space_group": "P4/nmm", "property": "refractive index and optical absorption", "method": {"name": "r²SCAN with spin–orbit coupling, by independent particles, with the shift that would give HSE06's gap without the coupling, and without excitons, local fields or phonons", "program": "dft"}, "notes": ["Optical spectrum by independent particles, in the DFT code with r²SCAN and spin–orbit coupling, on the structure that r²SCAN+rVV10 relaxed, without excitons, local fields or phonons. Each transition is smeared by 0.1 eV, which limits how well an onset is placed.", "The remaining notes are on the crystal's structure and ground state.", "With spin–orbit coupling a gap in r²SCAN+rVV10 is usually too narrow, so it needn't be nearer the real one than the gap without."], "caution": "Some of these results are doubtful; see the notes after them.", "values": {"refractive_index_at_589_nm": null, "onset_of_direct_absorption_at_1_per_μm_eV": null}, "structure": {"origin_choice": 2, "cell": {"a": 4.775, "c": 10.46}, "sites": [["Ba", "2c", 0.25, 0.25, 0.316], ["Cd", "2a", 0.75, 0.25, 0], ["Sb", "2c", 0.25, 0.25, 0.8318], ["Cl", "2b", 0.75, 0.25, 0.5]], "relaxed_in": "r²SCAN+rVV10", "starting_structure": "a calculated one from the Alexandria database"}, "ground_state": {"method": "r²SCAN+rVV10", "program": "dft", "energy_above_hull_meV_per_atom": 15, "magnetic_order": "none"}, "notes_on_the_results": {"notes": ["Since the unshifted direct gap with the coupling is so narrow, none of the figures in these notes is given as a value.", "Every transition is moved up by 0.27 eV, which without the coupling would make the least direct gap 0.39 eV, as in HSE06. The coupling narrows r²SCAN's least direct gap by 0.09 eV, to 0.03 eV, which the shift makes 0.30 eV. It narrows r²SCAN's band gap by 0.10 eV, and the same change turns the 0.39 eV in HSE06 into 0.29 eV.", "Averaged over polarisations, absorption reaches 1 per μm (10⁴ cm⁻¹) at 0.30 eV, which is 0.01 eV above the band gap of 0.29 eV, and 10 per μm at 2.34 eV. At 589 nm (2.10 eV) it is 2.7 per μm. The value at 589 nm is rough: near that height above the edge, a sum on this k-mesh without the coupling is up to 40% off the converged absorption. The absorption that is given below without the coupling is the converged one.", "The polarisations' onsets lie close together: their spread, from where one reaches 1 per μm to where all do, is 0.01 eV.", "Up to 7 eV, the mean ε₂, smoothed by 0.1 eV, has peaks of 15 at 3.0 eV and 14 at 3.9 eV.", "With the ions held, the mean permittivity is 14.30 in the static limit, for a long-wave index of 3.78 and a birefringence of 1.300. At 589 nm the mean refractive index is 3.74 (4.01 across c and 3.13 along c), with a birefringence of 0.887. That photon's energy lies above the direct gap, so the index there is the real part of a complex one, and can change fast with the wavelength. The mean index rises by 0.6933 from 656 to 486 nm, for an Abbe number of 4.0, which doesn't count, since the crystal absorbs at or near those wavelengths.", "Sunlight (AM1.5G) offers 69.0 mA/cm² above the band gap of 0.29 eV, of which a film 500 nm thick on a mirror, with no reflection at its front, absorbs 26.3. With only the radiative loss of a perfect absorber with that gap, the film's efficiency would be 1.4%.", "Without the coupling, by the same functional and shift, absorption would reach 1 per μm at 2.05 eV, which is 1.66 eV above its band gap of 0.39 eV; the spread between polarisations would be 0.54 eV; at 589 nm the absorption would be 1.6 per μm and the index 3.75; the film's efficiency would be 2.1%.", "The shift exceeds the unshifted direct gap with the coupling, so the strength of the absorption near the edge is uncertain. With the coupling the unshifted direct gap is under 0.15 eV. In this sum one k-point at so narrow a gap stands for its whole cell of the mesh, or is missed, so the absorption near the edge and the permittivity can be out several times over.", "The remaining notes are on the crystal's structure and ground state.", "In r²SCAN+rVV10, a gap as narrow as this crystal's is often half the real one, or less."], "on_the_method": {"known_error": "Our tests don't cover a spectrum that fails its checks."}}, "run_times": {"this_property": ["r²SCAN single point, 2 runs (8 atoms): 10 s (75 k-points) and 17 s (192 k-points) on 4 vCPUs (Intel Xeon).", "r²SCAN single point with band energies, 3 runs (8 atoms, 100 k-points): from 12 s (bands at 3 k-points) to 30 s (bands at 78 k-points) on 4 vCPUs (Intel Xeon), summing to 56 s.", "HSE06 single point (8 atoms, 64 k-points): 27 s on 16 vCPUs (Intel Xeon).", "HSE06 single point with band energies, 3 runs (8 atoms, 64 k-points, bands at 3 k-points): 16 to 26 s each on 16 vCPUs (Intel Xeon), summing to 65 s.", "r²SCAN+SOC single point with band energies (8 atoms, 64 k-points, with a search for the band edges over many further k-points): 42 s on 16 vCPUs (Intel Xeon).", "r²SCAN+SOC ground state and band symmetries (8 atoms, 144 k-points): 75 s on 16 vCPUs (Intel Xeon).", "r²SCAN+SOC single point with independent-particle optics (8 atoms, 147 k-points, 9,408-point k-mesh for the optics, 210 bands): 22 min on 16 vCPUs (Intel Xeon).", "r²SCAN single point with independent-particle optics (8 atoms, 147 k-points, 9,408-point k-mesh for the optics, 105 bands): 76 s on 16 vCPUs (Intel Xeon).", "r²SCAN single point with independent-particle optics (8 atoms, 128 k-points, 105 bands, k·p interpolation between the k-points): 91 s on 4 vCPUs (Intel Xeon).", "Together these used 7.4 vCPU-hours."]}}